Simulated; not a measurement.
{"material": "amorphous Al₀.₆Sc₀.₄O₁.₅ on GaSb", "family": "amorphous insulators on silicon, germanium and other cubic channels", "design": {"channel": "GaSb", "host": "Al", "guest": "Sc", "share": 0.4, "nitrogen": 0}, "what": "one cell of amorphous Al₀.₆Sc₀.₄O₁.₅", "formula": "Al29Sc19O72", "method": "Quenched from the melt with the learned potential PET-MAD, which also gave the vibrations, and relaxed with its cell in r²SCAN (our DFT code). The gap with vibrations is from one snapshot, so its difference from the gap at rest is noisy. A gap is at Γ. It passes over one filled level for every 20 anions, and up to as many empty ones that are spread over fewer than ten atoms. Our DFT code is version 0.2.0, and VASP is version 6.6.1, in our patched build r10. PET-MAD gives forces in two ways, as the gradient of its energy and by a quicker direct prediction, which needn't agree with it. This cell was quenched with the gradient, and the glasses in the method's own check against measurements with the direct forces. The optical permittivity is from r²SCAN in VASP.", "check_against_measurements": {"summary": "This method failed its check, against internal photoemission from one group on 12 channels and photoemission from seven groups on silicon. Between channels, a change in the insulator's conduction edge over the channel's valence edge was 0.68 eV off (root mean square), where 0.5 was allowed and predicting no change gives 0.70. A change of insulator was 0.69 eV off for electrons, against 0.64, and 0.87 for holes, against 0.92. Without silica, both were about twice as far off as predicting no change. Against internal photoemission, the conduction edges of insulators other than silica lay 0.5 eV too low on silicon, on average, and 0.5 eV too high on germanium. Barriers for holes were 0.7 eV too high on average, and Al₂O₃'s and HfO₂'s on silicon 0.9 to 2.3 eV too high. Nine of the alloy channels weren't compared, SiGe among them. The channel's gap, which the barrier for electrons subtracts, is unchecked, as are the density, the permittivity and the bonds.", "properties": {}}, "caveats": ["By our own rule, a cell is partly crystallised if its cations' strongest Bragg peak is over half a perfect crystal's. Glassy ones have 0.15 to 0.4 of it, and some lie between.", "The hybrid's gaps of these glasses can miss those of real films by about 2 eV either way. Silica's is 9.9 eV against a measured 8.9 (Afanas'ev and Stesmans, 2000)."], "quench_ps": 13.8, "partly_crystallised": false, "density_g_cm3": 3.368, "optical_permittivity_zz": 3.307, "gap_ev": {"r2scan": 4.645, "hse06": 5.73, "dielectric_dependent_pbe0": 6.983, "dielectric_dependent_pbe0_with_vibrations": 6.706}, "cations": {"Al": {"anions_around": 4.621, "median_bond_angstrom": 1.818}, "Sc": {"anions_around": 5.947, "median_bond_angstrom": 2.117}}, "largest_force_left_ev_angstrom": 0.039, "structure_from_learned_potential": {"lattice_angstrom": [[11.115, 0.0, 0.0], [0.0, 11.115, 0.0], [0.0, 0.0, 11.115]], "sites_fractional": [["Al", 0.0427, 0.0993, 0.6925], ["O", 0.9524, 0.7564, 0.9075], ["Al", 0.8148, 0.6977, 0.8298], ["O", 0.2115, 0.9714, 0.9578], ["O", 0.9536, 0.168, 0.5823], ["O", 0.1831, 0.745, 0.0287], ["O", 0.5417, 0.9302, 0.7945], ["Al", 0.9921, 0.6557, 0.4318], ["O", 0.4658, 0.265, 0.4402], ["Al", 0.3897, 0.7915, 0.312], ["O", 0.4463, 0.346, 0.8941], ["Sc", 0.0439, 0.5483, 0.6556], ["O", 0.5702, 0.1115, 0.2803], ["O", 0.122, 0.2123, 0.3167], ["Sc", 0.8348, 0.1317, 0.9554], ["O", 0.8649, 0.5619, 0.7444], ["O", 0.4188, 0.9449, 0.3547], ["O", 0.2511, 0.067, 0.4737], ["O", 0.8515, 0.7856, 0.6975], ["O", 0.2335, 0.5457, 0.5805], ["O", 0.5561, 0.7637, 0.3621], ["O", 0.2605, 0.4163, 0.3882], ["O", 0.4125, 0.5207, 0.7659], ["O", 0.2077, 0.2785, 0.9387], ["O", 0.5815, 0.4299, 0.5924], ["Al", 0.6332, 0.6523, 0.0296], ["Sc", 0.348, 0.6873, 0.0757], ["O", 0.9898, 0.1884, 0.0534], ["Al", 0.7376, 0.0851, 0.2846], ["Al", 0.7896, 0.7618, 0.5521], ["Sc", 0.8249, 0.0264, 0.571], ["Sc", 0.0392, 0.8101, 0.7259], ["Sc", 0.308, 0.6688, 0.7035], ["O", 0.9203, 0.583, 0.293], ["O", 0.3036, 0.7534, 0.4472], ["O", 0.6493, 0.1103, 0.9002], ["Al", 0.2857, 0.5927, 0.3999], ["Sc", 0.1132, 0.123, 0.9425], ["O", 0.699, 0.888, 0.5425], ["O", 0.1332, 0.4054, 0.1687], ["O", 0.5932, 0.7982, 0.0903], ["Al", 0.9108, 0.8472, 0.036], ["Al", 0.8461, 0.6027, 0.1442], ["O", 0.8249, 0.4285, 0.1683], ["Sc", 0.5176, 0.1968, 0.9798], ["O", 0.6871, 0.6195, 0.1926], ["O", 0.7761, 0.1824, 0.1636], ["O", 0.0087, 0.6054, 0.0926], ["Al", 0.2322, 0.3148, 0.2679], ["O", 0.4949, 0.5806, 0.0107], ["Al", 0.5433, 0.6753, 0.4988], ["O", 0.2178, 0.0348, 0.1917], ["O", 0.2375, 0.8529, 0.6944], ["O", 0.4449, 0.5591, 0.4496], ["Al", 0.9398, 0.3153, 0.5308], ["Al", 0.5219, 0.2639, 0.2725], ["Al", 0.3736, 0.1573, 0.5235], ["Sc", 0.5788, 0.97, 0.4327], ["Al", 0.7361, 0.498, 0.644], ["Al", 0.5309, 0.774, 0.7787], ["O", 0.6962, 0.6289, 0.5435], ["O", 0.7855, 0.5985, 0.9833], ["Al", 0.533, 0.405, 0.7497], ["Al", 0.1467, 0.4076, 0.0023], ["Al", 0.2201, 0.3925, 0.5414], ["O", 0.7214, 0.1141, 0.446], ["O", 0.3405, 0.8502, 0.1618], ["O", 0.0238, 0.9566, 0.6264], ["O", 0.0272, 0.9065, 0.1211], ["O", 0.0672, 0.7195, 0.5688], ["O", 0.8036, 0.9517, 0.9886], ["O", 0.1316, 0.6524, 0.7915], ["O", 0.3657, 0.2408, 0.2244], ["O", 0.7175, 0.9249, 0.2857], ["O", 0.5707, 0.3068, 0.1216], ["O", 0.9227, 0.5396, 0.5152], ["O", 0.7153, 0.1053, 0.6773], ["O", 0.3062, 0.2792, 0.6082], ["Sc", 0.9306, 0.8946, 0.287], ["Al", 0.5641, 0.0868, 0.7446], ["O", 0.2589, 0.523, 0.988], ["Sc", 0.6207, 0.9369, 0.9686], ["Sc", 0.4009, 0.0375, 0.2026], ["Sc", 0.9576, 0.2228, 0.2272], ["O", 0.1283, 0.6128, 0.351], ["O", 0.3471, 0.6406, 0.2503], ["Sc", 0.8413, 0.4497, 0.8928], ["Sc", 0.1907, 0.8803, 0.5168], ["O", 0.7941, 0.3603, 0.5813], ["O", 0.1844, 0.1174, 0.7584], ["O", 0.9639, 0.1015, 0.8325], ["O", 0.4939, 0.0677, 0.5795], ["O", 0.886, 0.7776, 0.4267], ["O", 0.0729, 0.3742, 0.5966], ["O", 0.6738, 0.466, 0.7916], ["O", 0.4126, 0.1076, 0.8332], ["O", 0.9056, 0.0681, 0.3059], ["Al", 0.0643, 0.5435, 0.2251], ["Al", 0.7259, 0.3223, 0.1102], ["O", 0.659, 0.734, 0.8655], ["O", 0.5402, 0.2494, 0.7136], ["Sc", 0.3275, 0.9408, 0.8276], ["O", 0.0293, 0.4702, 0.9134], ["Al", 0.5099, 0.4191, 0.4542], ["O", 0.4897, 0.0337, 0.0508], ["Al", 0.0846, 0.6423, 0.9502], ["Al", 0.1623, 0.0609, 0.338], ["Sc", 0.7991, 0.4598, 0.3579], ["Al", 0.6734, 0.7795, 0.2305], ["O", 0.6242, 0.3822, 0.3474], ["O", 0.9129, 0.3278, 0.3747], ["O", 0.7706, 0.3057, 0.9591], ["O", 0.8403, 0.7727, 0.1584], ["O", 0.3913, 0.7608, 0.8593], ["Al", 0.1887, 0.8966, 0.0996], ["Sc", 0.6487, 0.2374, 0.5655], ["O", 0.0927, 0.921, 0.3704], ["Sc", 0.3129, 0.2436, 0.7883], ["Al", 0.4004, 0.4934, 0.9226], ["O", 0.4851, 0.7275, 0.636]]}, "structure_after_r2scan": {"lattice_angstrom": [[10.942, -0.059, -0.024], [-0.059, 11.369, -0.139], [-0.024, -0.139, 11.055]], "sites_fractional": [["Al", 0.0476, 0.0952, 0.6897], ["O", 0.9518, 0.7556, 0.9099], ["Al", 0.815, 0.6945, 0.8301], ["O", 0.2086, 0.9696, 0.9568], ["O", 0.9607, 0.1665, 0.5809], ["O", 0.183, 0.7468, 0.0256], ["O", 0.5407, 0.9332, 0.7927], ["Al", 0.9898, 0.6567, 0.4291], ["O", 0.4688, 0.2632, 0.4406], ["Al", 0.3898, 0.791, 0.3127], ["O", 0.4466, 0.3474, 0.898], ["Sc", 0.0401, 0.5518, 0.6499], ["O", 0.5708, 0.1111, 0.2791], ["O", 0.1268, 0.2111, 0.3196], ["Sc", 0.8356, 0.1301, 0.951], ["O", 0.8659, 0.5622, 0.7436], ["O", 0.4204, 0.9417, 0.3583], ["O", 0.2513, 0.0675, 0.4754], ["O", 0.8526, 0.7804, 0.6998], ["O", 0.2353, 0.5477, 0.5772], ["O", 0.5581, 0.7641, 0.3646], ["O", 0.2668, 0.4156, 0.386], ["O", 0.4074, 0.5156, 0.7664], ["O", 0.2061, 0.2803, 0.9363], ["O", 0.5827, 0.4278, 0.5917], ["Al", 0.6316, 0.6568, 0.0283], ["Sc", 0.348, 0.6904, 0.074], ["O", 0.9918, 0.1805, 0.0544], ["Al", 0.739, 0.0854, 0.2863], ["Al", 0.7899, 0.7628, 0.5532], ["Sc", 0.8259, 0.0291, 0.576], ["Sc", 0.0402, 0.8105, 0.728], ["Sc", 0.3074, 0.6676, 0.7071], ["O", 0.9186, 0.5841, 0.2907], ["O", 0.3059, 0.7519, 0.4483], ["O", 0.6453, 0.111, 0.9064], ["Al", 0.2881, 0.5931, 0.3994], ["Sc", 0.1172, 0.1221, 0.942], ["O", 0.7031, 0.8904, 0.5468], ["O", 0.1322, 0.402, 0.1677], ["O", 0.5907, 0.8011, 0.0905], ["Al", 0.9086, 0.8486, 0.0363], ["Al", 0.8437, 0.6041, 0.1427], ["O", 0.8207, 0.4345, 0.1651], ["Sc", 0.5078, 0.194, 0.9845], ["O", 0.6833, 0.6253, 0.189], ["O", 0.7782, 0.1867, 0.1706], ["O", 0.0103, 0.6019, 0.0919], ["Al", 0.2339, 0.3135, 0.2658], ["O", 0.4925, 0.584, 0.0079], ["Al", 0.5426, 0.6755, 0.4979], ["O", 0.2173, 0.0333, 0.1938], ["O", 0.2359, 0.8516, 0.6958], ["O", 0.4483, 0.5576, 0.447], ["Al", 0.9408, 0.3086, 0.53], ["Al", 0.5244, 0.261, 0.2714], ["Al", 0.3736, 0.1606, 0.5241], ["Sc", 0.5804, 0.9702, 0.4377], ["Al", 0.7378, 0.4986, 0.642], ["Al", 0.5321, 0.7794, 0.7777], ["O", 0.694, 0.6312, 0.5474], ["O", 0.7838, 0.6004, 0.9806], ["Al", 0.5314, 0.4052, 0.7499], ["Al", 0.1432, 0.4079, 0.9994], ["Al", 0.2214, 0.3962, 0.5392], ["O", 0.7225, 0.1132, 0.4496], ["O", 0.3392, 0.85, 0.1642], ["O", 0.019, 0.9539, 0.627], ["O", 0.0271, 0.905, 0.1243], ["O", 0.0673, 0.7202, 0.5667], ["O", 0.8039, 0.9545, 0.9917], ["O", 0.1297, 0.6522, 0.7898], ["O", 0.3667, 0.2389, 0.2197], ["O", 0.7171, 0.9271, 0.2869], ["O", 0.5737, 0.301, 0.1207], ["O", 0.9146, 0.5446, 0.5111], ["O", 0.7162, 0.1113, 0.6828], ["O", 0.3029, 0.2826, 0.606], ["Sc", 0.9292, 0.8944, 0.2886], ["Al", 0.5628, 0.0903, 0.747], ["O", 0.2541, 0.5247, 0.9879], ["Sc", 0.6182, 0.9389, 0.9709], ["Sc", 0.4017, 0.0335, 0.2066], ["Sc", 0.961, 0.2168, 0.2293], ["O", 0.1287, 0.607, 0.3524], ["O", 0.3477, 0.6434, 0.2489], ["Sc", 0.838, 0.4501, 0.8913], ["Sc", 0.1929, 0.8778, 0.5167], ["O", 0.7981, 0.3586, 0.5859], ["O", 0.1904, 0.1141, 0.7562], ["O", 0.9665, 0.099, 0.8292], ["O", 0.4935, 0.0714, 0.581], ["O", 0.8836, 0.7761, 0.424], ["O", 0.0711, 0.3807, 0.5916], ["O", 0.6745, 0.4659, 0.7915], ["O", 0.4121, 0.1099, 0.8336], ["O", 0.909, 0.0669, 0.3073], ["Al", 0.064, 0.5397, 0.2233], ["Al", 0.7301, 0.3199, 0.1085], ["O", 0.6592, 0.7376, 0.8656], ["O", 0.5354, 0.2515, 0.714], ["Sc", 0.3301, 0.9424, 0.8287], ["O", 0.0273, 0.4693, 0.909], ["Al", 0.5089, 0.4182, 0.4525], ["O", 0.4795, 0.0297, 0.0472], ["Al", 0.0852, 0.6401, 0.95], ["Al", 0.1605, 0.0606, 0.3407], ["Sc", 0.802, 0.4589, 0.3562], ["Al", 0.6732, 0.7811, 0.2314], ["O", 0.6242, 0.3823, 0.3449], ["O", 0.9139, 0.3272, 0.3737], ["O", 0.7809, 0.303, 0.9584], ["O", 0.8397, 0.7732, 0.1579], ["O", 0.3924, 0.7648, 0.8596], ["Al", 0.1884, 0.896, 0.0986], ["Sc", 0.6486, 0.2384, 0.5685], ["O", 0.0938, 0.9207, 0.3715], ["Sc", 0.3148, 0.2454, 0.7859], ["Al", 0.3976, 0.4914, 0.9239], ["O", 0.4834, 0.7264, 0.6368]]}, "run_times": ["r²SCAN and HSE06 on the channel's crystal in our DFT code (8 atoms): 64 s on 16 vCPUs (AMD EPYC).", "melt and quench of the insulator on the channel with PET-MAD, 10 runs (275 atoms): 734 to 2,001 s each on 16 vCPUs (AMD EPYC, Intel Xeon).", "r²SCAN relaxation of the stack in our DFT code, 10 runs (275 atoms): 296 to 465 s each on 16 vCPUs (AMD EPYC, Intel Xeon).", "melt, quench and vibrations of the glass with PET-MAD, on its energy's gradient, 6 runs (120 atoms): 4,727 to 6,470 s each on 4 vCPUs (AMD EPYC).", "r²SCAN relaxation of the glass in our DFT code, 6 runs (120 atoms): 96 to 236 s each on 16 vCPUs (AMD EPYC, Intel Xeon).", "levels of the glass in our DFT code, once with HSE06 and twice with dielectric-dependent PBE0, 6 runs (120 atoms): 203 to 585 s each on 16 vCPUs (AMD EPYC, Intel Xeon)."]}